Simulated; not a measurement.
{"formula": "PbMgNiF6", "space_group": "P-31c", "property": "orbital make-up of the electronic states", "method": {"name": "r²SCAN+U (U = 2.4 eV on Ni), with Löwdin's projections of the states", "program": "our DFT code", "known_error": "In our tests on eleven compounds of Cr to Ni, VASP's U, which acts on other orbitals than our DFT code's, gave the d states 1 to 9 points more of the valence edge, in one made the lowest empty state another band's, and moved the d states' centre up by up to 0.4 eV and the anion's p down by up to 0.6 in the five where those were compared, while another choice of orbitals often changes a share by 10 to 60% of itself."}, "notes": ["Our DFT code projects the states on free atoms' orbitals, made orthogonal by Löwdin's method, and our own script averages over energy, so counts and shares are approximate.", "A shell's centre is the mean energy of the middle 80% of its filled states, over all its element's atoms, and its marks are the means around their 10% and 90% points. Its count includes its share of the bonds, so a formally empty shell has one too.", "What a shell has below the lowest energy that is counted, as in the 2s bands of N, O and F, is left out, so its count can be short.", "Energies are from the valence-band top, and states are counted down to −12 eV, or −17 for Pb 6s. A shell may have gaps between its marks, so its centre is a mean and needn't be a level. Weight in a distant band can pull a mark far out, and the centre too.", "The U lowers the filled states of the shell that it acts on and raises the empty ones, so these figures depend on its size.", "The shares of the highest filled and the lowest empty state are means over any states that are degenerate with them. Those within 0.3 eV can differ, since a flatter band nearby can outweigh that state.", "The rest of the states lies in shells that aren't named, such as most elements' outer s, or in no orbital, as between the atoms. Most metals' empty p shells aren't projected on, so their neighbours' counts and shares take in part of that weight.", "These states are calculated without spin–orbit coupling, which would split Pb 6p.", "The remaining notes are on the crystal's structure and ground state.", "In our tests on five chlorides and bromides, the gap in r²SCAN with a U was up to 1.5 eV too narrow. We have tested no fluoride, whose gap may be several eV too narrow.", "With spin–orbit coupling a gap in r²SCAN+U is usually too narrow, so it needn't be nearer the real one than the gap without.", "r²SCAN+U can choose the wrong magnetic order, or give one to a crystal that really has none."], "caution": "The crystal's structure or ground state is in some doubt; see the notes after the results.", "values": {"filled_shells": {"Pb 6s": {"electrons_per_atom": 1.9, "centre_eV": -4.45, "lower_mark_eV": -6.7, "upper_mark_eV": -0.3}, "Pb 6p": {"electrons_per_atom": 0.6, "centre_eV": -3.76, "lower_mark_eV": -4.9, "upper_mark_eV": -2.0}, "Ni 3d": {"electrons_per_atom": 8.1, "centre_eV": -1.83, "lower_mark_eV": -4.9, "upper_mark_eV": -0.5}, "F 2p": {"electrons_per_atom": 5.7, "centre_eV": -3.14, "lower_mark_eV": -4.7, "upper_mark_eV": -1.5}}, "shares_within_0.3_eV_of_the_valence_band_top_percent": {"F 2p": 48, "Ni 3d": 33, "Pb 6s": 18, "the rest": 1}, "shares_within_0.3_eV_of_the_conduction_band_bottom_percent": {"Ni 3d": 82, "Pb 6p": 8, "F 2p": 7, "the rest": 3}, "shares_of_the_highest_filled_state_percent": {"F 2p": 52, "Ni 3d": 27, "Pb 6s": 20, "the rest": 1}, "shares_of_the_lowest_empty_state_percent": {"Ni 3d": 76, "Pb 6p": 15, "F 2p": 5, "the rest": 4}}, "structure": {"cell": {"a": 5.27, "c": 10.515}, "sites": [["Pb", "2b", 0, 0, 0], ["Mg", "2c", "1/3", "2/3", 0.25], ["Ni", "2d", "2/3", "1/3", 0.25], ["F", "12i", 0.0031, 0.3702, 0.1458]], "relaxed_in": "r²SCAN+U (U = 2.4 eV on Ni)", "starting_structure": "a calculated one from the Alexandria database"}, "ground_state": {"method": "r²SCAN+U", "program": "our DFT code", "energy_above_hull_meV_per_atom": 22, "magnetic_order": "antiferromagnetic", "kind_of_order_is_decided_in_this_method": false}, "notes_on_the_results": {"notes": ["The remaining notes are on the crystal's structure and ground state.", "The magnetic order is undecided, since the lowest states are too close to rank with confidence.", "The gap depends on the order: in r²SCAN+U and on the same k-points, another state, with a net moment of 2.0 μB per formula unit, has a gap that is 0.18 eV narrower."]}, "run_times": {"this_property": ["Our DFT code, r²SCAN+U single point with density of states (18 atoms, 108 k-points, 864-point k-mesh for the density of states, spin-polarised): 2.6 min on 16 vCPUs (Intel Xeon)."]}}